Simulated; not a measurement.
{"formula": "Ta3W2Ir", "space_group": "P4/mmm", "property": "relaxed structure and formation energy", "method": {"name": "r²SCAN", "program": "dft", "known_error": "On alloys and other crystals with few anions or none in our tests, it missed measured formation enthalpies by 0.05 eV per atom and volumes by 1.5% on average. Its competing phases and elements may have used any of our builds. Put on one zero, their energies agreed within 0.13 meV per atom in nine of ten, but about one magnetic run in fifty ended in another state."}, "notes": ["A learned potential took the relaxation's first steps, and DFT finished it. No distortion of lower symmetry was looked for, except any that an order of spins or orbitals brings, so the crystal may be unstable against one.", "The values with spin–orbit coupling rest on a further run, with no atom moved. All the others leave it out.", "The hull is built from a list of measured and predicted phases of these elements, in the same method. Most of those were relaxed by a learned potential and then loosely by DFT, which in a few left the potential's cell as it was.", "In our tests the cohesive energies of 22 transition metals missed by 0.4 eV per atom on average, and a compound carries its elements' errors in proportion.", "The states at the Fermi level are averaged over about 0.1 eV.", "A label such as Ta1 counts that element's sites, in the structure's order.", "The formation energy is relative to bcc Ta, bcc W and fcc Ir.", "Our list of phases has no other structure of this formula, so none was compared."], "structure": {"cell": {"a": 3.231, "c": 9.548}, "sites": [["Ta", "1a", 0, 0, 0], ["Ta", "2g", 0, 0, 0.3331], ["W", "2h", 0.5, 0.5, 0.1704], ["Ir", "1d", 0.5, 0.5, 0.5]], "relaxed_in": "r²SCAN", "before_relaxation": {"source": "a calculated one from the Alexandria database", "space_group": "P4/mmm", "cell": {"a": 3.249, "c": 9.581}, "sites": [["Ta", "1a", 0, 0, 0], ["Ta", "2g", 0, 0, 0.3326], ["W", "2h", 0.5, 0.5, 0.1704], ["Ir", "1d", 0.5, 0.5, 0.5]]}}, "values": {"formation_energy_eV_per_atom": -0.28, "energy_above_hull_meV_per_atom": 82, "cohesive_energy_eV_per_atom": 8.1, "band_gap_eV": 0.0, "states_at_fermi_level_per_eV_per_atom": 0.71, "unenhanced_sommerfeld_coefficient_mJ_per_K2_per_mol_of_atoms": 1.68, "density_g_per_cm3": 18.38, "volume_Å3_per_atom": 16.61, "magnetic_order": "none", "formation_energy_with_spin_orbit_eV_per_atom": -0.287, "band_gap_with_spin_orbit_eV": 0.0, "states_at_fermi_level_with_spin_orbit_per_eV_per_atom": 0.65, "dimensions_of_bonding": 3, "is_polar": false, "nearest_neighbours_Å": {"Ta–W": 2.76, "Ta–Ir": 2.79}, "neighbours": {"Ta1": "8 W at 2.80 Å and 6 Ta (2 at 3.18 and 4 at 3.23 Å)", "Ta2": "4 W at 2.76 Å, 4 Ir at 2.79 Å and 6 Ta (1 at 3.18, 1 at 3.19 and 4 at 3.23 Å)", "W": "8 Ta (4 at 2.76 and 4 at 2.80 Å), 1 Ir at 3.15 Å and 5 W (4 at 3.23 and 1 at 3.25 Å)", "Ir": "8 Ta at 2.79 Å, 2 W at 3.15 Å and 4 Ir at 3.23 Å"}, "lowest_mixture_of_other_formulas": [{"formula": "Ta3Ir", "space_group": "Pm-3n", "share_of_atoms": 0.533, "formation_energy_eV_per_atom": -0.542, "structure_is_by_analogy": true}, {"formula": "TaW5", "space_group": "Cmmm", "share_of_atoms": 0.4, "formation_energy_eV_per_atom": -0.076, "structure_is_from": "Alexandria"}, {"formula": "TaIr", "space_group": "Cmcm", "share_of_atoms": 0.067, "formation_energy_eV_per_atom": -0.652, "structure_is_by_analogy": true}], "energy_above_that_mixture_meV_per_atom": 82}, "notes_on_the_results": {"notes": ["The TaIr in the mixture lies 11 meV per atom below a measured form, which is in space group Pmma (COD 1523600).", "No lower state came from starting with parallel or opposed spins."]}, "run_times": {"relaxation_and_ground_state": ["The learned potential PET-MAD, first guess at the structure, which DFT may not use (6 atoms): 11 s on 4 vCPUs (Intel Xeon).", "r²SCAN single point, 12 runs: from 6 s (6 atoms, 324 k-points, light settings) to 28 s (12 atoms, 200 k-points, spin-polarised, light settings) on 4 vCPUs (AMD EPYC), summing to 2.5 min.", "r²SCAN relaxation (6 atoms, 384 k-points, 6 steps): 14 s on 4 vCPUs (AMD EPYC).", "r²SCAN single point with band energies (6 atoms, 432 k-points, bands at 211 k-points): 16 s on 4 vCPUs (AMD EPYC).", "r²SCAN single point with density of states (6 atoms, 243 k-points, 1,944-point k-mesh for the density of states): 8 s on 4 vCPUs (AMD EPYC).", "r²SCAN+SOC single point with density of states (6 atoms, 243 k-points, 1,944-point k-mesh for the density of states): 13 s on 16 vCPUs (AMD EPYC).", "Together these used 17 vCPU-minutes."]}}